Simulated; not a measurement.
{"formula": "Sr2YOsO6", "space_group": "P2_1/c", "property": "lattice thermal conductivity", "of": {"temperature_K": 600}, "method": {"name": "the phonons' Boltzmann equation with three-phonon, four-phonon and isotope scattering but none by spins, and wave-like tunnelling between branches, on forces from r²SCAN", "program": "The DFT code, phono3py 4.13 and FourPhonon 1.3, with our own scripts for the force constants", "known_error": "In our test of r²SCAN near 300 K on 7 crystals with such strongly damped phonons, it was typically a factor of 1.4 from the measured value, and mostly too low. None of those was a metal or a magnet, or held hydrogen."}, "notes": ["The crystal is taken as perfectly ordered, and any mixing of its elements on one kind of site, as in a solid solution, would usually lower the conductivity, and greatly if their masses differ widely.", "The conductivity is a mean over directions, for the perfect lattice as it is at 0 K, whether or not that survives to this temperature.", "The force constants were fitted to the forces in 70 randomly displaced supercells, with Born charges found by perturbation theory with PBEsol+U, on the crystal as relaxed in that, with a U of 2.5 eV on Os.", "The forces are those of the antiferromagnetic state that was calculated, at 0 K. Heat that the spins carry is left out, and so is their scattering of phonons. That scattering would lower the lattice's part, above all where the spins are disordered. In our test at 300 K, MnF₂, MnO and MnTe, and NiO and Fe₂O₃ with a U, came out at 0.7 to 1.4 times their measured conductivities, but Cr₂O₃ at 3.4 times.", "The strongest bonds set the cubic forces' share, which says little of a loosely held atom.", "The carriers' medians are weighted by the heat that each mode carries, and that of the free path needn't be the product of the other two. These medians follow whichever modes still carry the heat, so more scattering can raise them.", "Branches are counted from the lowest at each wavevector.", "The phonons' mesh has 405 wavevectors, and a listed mode's share of the heat is that of all its equivalent wavevectors together. The modes nearest Γ also stand for the longer waves that the mesh misses, so their shares, and those of the lowest frequencies, depend on the mesh. The four-phonon rates are sampled at random, so the lifetime and share of a mode that is scattered mostly that way can be far off.", "Tunnelling between branches is in the conductivity, and is left out of the shares of the heat and of the medians.", "The heat capacity and the diffusivity too are the vibrations' alone.", "Wavevectors q are in the reciprocal axes of the conventional cell.", "The values leave out spin–orbit coupling.", "The remaining notes are on the crystal's structure and ground state.", "The magnetic orders were compared without spin–orbit coupling, which is strong on Os, and can change which is lowest.", "r²SCAN can choose the wrong magnetic order, or give one to a crystal that really has none."], "caution": "Some of these results are doubtful; see the notes after them.", "structure": {"cell": {"a": 5.779, "b": 5.825, "c": 9.997, "beta": 125}, "sites": [["Sr", "4e", 0.2581, 0.0337, 0.7507], ["Y", "2a", 0, 0, 0], ["Os", "2d", 0.5, 0, 0.5], ["O", "4e", 0.1945, 0.0176, 0.2661], ["O", "4e", 0.2675, 0.6996, 0.0371], ["O", "4e", 0.3421, 0.2292, 0.0389]], "relaxed_in": "r²SCAN", "starting_structure": "a calculated one from the Materials Project"}, "values": {"conductivity_W_per_m_K": 1.9, "conductivity_by_axis_W_per_m_K": {"a": 1.9, "b": 1.8, "c": 1.9}, "principal_conductivities_W_per_m_K": [1.8, 1.9, 2.0], "isotopically_pure_conductivity_W_per_m_K": 1.9, "conductivity_in_100_nm_grains_W_per_m_K": 1.7, "conductivity_by_axis_within_one_100_nm_grain_W_per_m_K": {"a": 1.7, "b": 1.6, "c": 1.7}, "frequency_below_which_heat_is_carried_in_100_nm_grains_cm-1": {"50%": 62, "90%": 215}, "percent_of_heat_by_the_lowest_three_branches_in_100_nm_grains": 66, "lattice_thermal_diffusivity_mm2_per_s": 0.68, "isochoric_heat_capacity_MJ_per_m3_K": 2.83, "heat_carriers": {"median_free_path_nm": 12, "median_speed_km_per_s": 2.9, "median_lifetime_ps": 4.1, "percent_of_heat_capacity_that_carries_half_the_heat": 0.51}, "frequency_below_which_heat_is_carried_cm-1": {"50%": 60, "90%": 168}, "percent_of_heat_by_frequency_cm-1": {"0 to 50": 40, "50 to 100": 38, "100 to 150": 11, "150 to 200": 3, "200 to 250": 2, "250 to 300": 1, "300 to 350": 1, "over 350": 4}, "percent_of_heat_by_branch": {"1": 23, "2": 23, "3": 26, "4": 2, "5": 3, "6": 0, "7 to 60": 23}, "modes_that_carry_the_most_heat": [{"branch": 3, "at": "q = (0, 1/9, 0)", "equivalent_wavevectors": 2, "frequency_cm-1": 37, "speed_km_per_s": 5.7, "lifetime_ps": 11, "percent_of_heat": 3.1}, {"branch": 3, "at": "q = (0, 1/9, 1/5)", "equivalent_wavevectors": 4, "frequency_cm-1": 62, "speed_km_per_s": 5.7, "lifetime_ps": 5.6, "percent_of_heat": 3.1}, {"branch": 3, "at": "q = (1/9, 1/9, −1/5)", "equivalent_wavevectors": 4, "frequency_cm-1": 60, "speed_km_per_s": 5.7, "lifetime_ps": 5.7, "percent_of_heat": 3.0}, {"branch": 3, "at": "q = (1/9, 0, 0)", "equivalent_wavevectors": 2, "frequency_cm-1": 45, "speed_km_per_s": 5.6, "lifetime_ps": 9.3, "percent_of_heat": 3.0}, {"branch": 3, "at": "q = (1/9, 0, −1/5)", "equivalent_wavevectors": 2, "frequency_cm-1": 43, "speed_km_per_s": 5.7, "lifetime_ps": 9.2, "percent_of_heat": 3.0}, {"branch": 3, "at": "q = (0, 0, 1/5)", "equivalent_wavevectors": 2, "frequency_cm-1": 52, "speed_km_per_s": 6.1, "lifetime_ps": 7.2, "percent_of_heat": 2.8}, {"branch": 3, "at": "q = (1/9, 1/9, 0)", "equivalent_wavevectors": 4, "frequency_cm-1": 62, "speed_km_per_s": 5.7, "lifetime_ps": 4.5, "percent_of_heat": 2.5}, {"branch": 2, "at": "q = (0, 1/9, 0)", "equivalent_wavevectors": 2, "frequency_cm-1": 24, "speed_km_per_s": 3.7, "lifetime_ps": 20, "percent_of_heat": 2.3}], "heat_capacity_weighted_anharmonic_linewidth_percent_of_frequency": 5.5, "cubic_forces_at_classical_thermal_displacements_percent_of_harmonic": 21, "four_phonon_percent_of_heat_carrying_phonons_scattering": 16, "tunnelling_percent_of_conductivity": 27}, "ground_state": {"method": "r²SCAN", "program": "dft", "energy_above_hull_meV_per_atom": 0, "magnetic_order": "antiferromagnetic"}, "notes_on_the_results": {"notes": ["The direction of the lowest principal value lies along b.", "The conductivity would be 15% higher without four-phonon scattering, and unchanged in the relaxation-time approximation.", "Our own correction for the longest sound waves, which phono3py's mesh samples poorly, gives 12% of the conductivity.", "The grains' walls are taken to scatter every phonon. The conductivity in grains includes 0.52 W/(m K) of tunnelling, which was calculated again with the walls' scattering added to the modes' widths. The values by axis within one grain include tunnelling.", "Tunnelling isn't calculated again for the mean values without four-phonon scattering and with one isotope of each element, but is held at 0.51 W/(m K).", "By the fitted force constants, the lowest optical mode at Γ is 86 cm⁻¹, with 51% of its kinetic energy on Sr, 25% on Os, 13% on O and 11% on Y; and the lowest mode of the waves that double the cell, at q = (0, 0, 1/2), is 58 cm⁻¹, with 37% of its kinetic energy on Sr, 30% on Os, 17% on Y and 16% on O. A mode can be low because its atoms are heavy, so these shares needn't show which atom is held most loosely.", "At 600 K its phonons are strongly damped. Heat then also shifts their frequencies, which is left out, and can change the value by a third or more.", "A separate calculation of its harmonic spectrum, by frozen waves, found no imaginary mode at its own wavevectors.", "The remaining notes are on the crystal's structure and ground state.", "Without a U, the gap in r²SCAN of a compound with moments on an open d shell can be several times too narrow."]}, "run_times": {"this_property": ["Drawing of randomly displaced supercells: 2 s on 4 vCPUs (AMD EPYC).", "r²SCAN single point, 74 runs (spin-polarised): from 15 s (60 atoms, 6 k-points) to 81 s (100 atoms, 9 k-points) on 16 vCPUs (AMD EPYC), summing to 44 min.", "PBEsol+U single point (20 atoms, 36 k-points, spin-polarised): 19 s on 4 vCPUs (AMD EPYC).", "PBEsol+U single point, 2 runs (20 atoms, spin-polarised): 19 s (150 k-points) and 25 s (192 k-points) on 16 vCPUs (AMD EPYC).", "PBEsol+U relaxation (20 atoms, 72 k-points, spin-polarised, 5 steps): 21 s on 16 vCPUs (AMD EPYC).", "PBEsol+U single point with band energies, 3 runs (20 atoms, 150 k-points, spin-polarised): from 18 s (bands at 15 k-points) to 59 s (bands at 260 k-points) on 16 vCPUs, summing to 1.8 min.", "PBEsol+U DFPT permittivity and Born charges with their ground state (20 atoms, 90 k-points, further k-points of its own for the field's response, spin-polarised): 2.6 min on 16 vCPUs (AMD EPYC).", "phono3py and FourPhonon, phonon Boltzmann transport with three-phonon scattering and randomly sampled four-phonon processes, after a fit of force constants to given forces (20 atoms, 405 three-phonon q-points): 6.5 min on 16 vCPUs (AMD EPYC).", "Together these used 15 vCPU-hours."]}}